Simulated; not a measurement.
{"formula": "YScIn6", "space_group": "P4/mmm", "property": "phonon-limited electrical resistivity", "method": {"name": "Harmonic phonons and their coupling to the electrons by linear response in r²SCAN, without spin–orbit coupling, and then the Boltzmann equation, whose result our own script scales to the converged plasma energy", "program": "dft", "known_error": "In our tests it gave 0.35 to 1.6 times the measured resistivities of 37 compounds, and typically 0.85 times."}, "notes": ["Y and Sc are ordered here on sites with like surroundings, over which a real sample may mix them at random. The resistivity is the ordered model's. Scattering by disorder is left out, and can far outweigh the phonons', so the disordered alloy's may be many times higher.", "The mesh of phonons stands for a supercell 13 Å wide. The electrons' smearing of 0.4 eV, with which the phonons were calculated, can hide a weak charge-density wave. For the sums over the Fermi surface, the phonons and their coupling were interpolated onto a much denser mesh.", "The resistivity that is given without an axis is the inverse of the conductivity's mean over directions, the mean free path is a mean too, and the plasma energy a root mean square.", "In our tests on 20 superconductors, λ in r²SCAN was typically 1.5 times the value inferred from experiment."], "caution": "Some of these results are doubtful; see the notes after them.", "values": {"resistivity_300K_microohm_cm": 15, "resistivity_by_axis_300K_microohm_cm": {"a": 15, "c": 16}, "resistivity_rise_300K_percent_per_K": 0.35, "resistivity_77K_microohm_cm": 2.9, "resistivity_of_8nm_wire_along_best_of_three_axes_300K_microohm_cm": 31, "current_weighted_mean_free_path_300K_nm": 8.6, "drude_lifetime_300K_fs": 8.6, "electronic_thermal_conductivity_by_wiedemann_franz_300K_W_per_m_K": 47, "plasma_energy_eV": 6.1, "plasma_energy_by_axis_eV": {"a": 6.1, "c": 6.1}, "root_mean_square_fermi_speed_1e6_m_per_s": 0.81, "states_of_both_spins_at_fermi_level_per_eV_per_atom": 0.51, "electron_phonon_coupling_lambda": 0.5, "transport_electron_phonon_coupling": 0.51, "phonon_energy_below_which_half_of_the_transport_coupling_lies_meV": 12, "phonon_energy_below_which_half_of_the_resistivity_at_77K_lies_meV": 11}, "structure": {"cell": {"a": 4.558, "c": 9.106}, "sites": [["Y", "1a", 0, 0, 0], ["Sc", "1b", 0, 0, 0.5], ["In", "1c", 0.5, 0.5, 0], ["In", "1d", 0.5, 0.5, 0.5], ["In", "4i", 0, 0.5, 0.2577]], "relaxed_in": "r²SCAN", "starting_structure": "a calculated one from the Alexandria database"}, "ground_state": {"method": "r²SCAN", "program": "dft", "energy_above_hull_meV_per_atom": 2, "magnetic_order": "none"}, "notes_on_the_results": {"notes": ["The density of states is averaged over much less than 0.1 eV, and a mean over that range differs from it.", "In μΩ cm, the resistivity is 1207 times the transport coupling, λ_tr, over the square of the plasma energy in eV, times 0.98 for how fully 300 K excites the phonons, and times 0.96 for the rest: the current favours the states that scatter least, and the bands change within kT of the Fermi level. The rise with temperature and the value at 77 K are by Ziman's formula, which at 77 K lay 10 to 80% above the full Boltzmann equation in our tests.", "The wire is a square one along a, the best of three directions at right angles, whose walls scatter every electron diffusely. Wires in other directions may differ: in our two tests on cubic metals, they gave up to 7% more in NiAl, and about twice as much in ReO₃.", "The mean free path isn't scaled to the converged plasma energy, and its convergence with the mesh for the Fermi surface wasn't checked. With an eighth of the points on the mesh for the Fermi surface, the resistivity comes out within 1%, and the wire's differs by under 1%. The full mesh's density of states is within 3% of the converged one. The phonons' own mesh wasn't refined. At q = (0, 0, 0.5), q = (0.5, 0, 0.5) and q = (0.5, 0.5, 0.5) in the reciprocal axes of the cell that is given, where a distortion would double the primitive cell, the phonons are merely interpolated, so an instability there could be missed."]}, "run_times": {"this_property": ["r²SCAN single point, 2 runs (8 atoms): 7 s (75 k-points) and 17 s (486 k-points) on 4 vCPUs (Intel Xeon).", "r²SCAN relaxation (8 atoms, 192 k-points, 2 steps): 14 s on 4 vCPUs (Intel Xeon).", "r²SCAN DFPT electron–phonon coupling with its ground state, Boltzmann resistivity and Eliashberg equations (8 atoms, 216 k-points, 8-point q-mesh, 4,096-point fine k- and q-mesh): 19 min on 60 vCPUs (Intel Xeon).", "Together these used 19 vCPU-hours."]}}